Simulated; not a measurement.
{"formula": "GeSi", "space_group": "F-43m", "property": "a dopant's or impurity's charge states, levels and formation energy", "of": {"defect": "Al on Ge's site"}, "series": ["Guests on Ge's site in GeSi (F-43m)", "Al on Ge's site in different crystals"], "results": {"r²SCAN": {"method": {"name": "r²SCAN supercell at one k-point, searched from several starting structures in PBEsol, corrected for its size, and set against HSE06's band edges, with the energies of the states that are stable or nearly so from a larger supercell of 128 atoms at four k-points", "program": "VASP 6.6.1 for the supercells and the alignment of the band edges, and our DFT code for the host's permittivities, gap in HSE06 and competing phases, with our own scripts for the search, the relaxations and the size correction", "known_error": "As it's run here, 23 levels of single acceptors were 0.20 eV from measured ones on average, or 48% of their mean depth, and mostly too deep. It gave no value for 1 more, which may be the harder ones. The tests of the method as it's run here weren't blind: the calculation, and our rules for which values count, were refined after results on those cases had been seen, though nothing was fitted to them. With earlier builds and no larger supercell, a blind test missed our pass mark on 15 acceptors, whose depths were 0.20 eV from measured ones on average (75% of the mean depth), and mostly too large. Formation energies were checked only for 8 interstitial 3d metals in Si, and were 0.43 eV (16%) from measured ones on average, and mostly too low.", "formation_energies": "They are VASP's, all raised by 0.01 eV, which is our DFT code's difference from it on single points at a charge of −1, each with its own elements. That is because VASP's PAW files here are lighter."}, "values": {"host_band_gap_in_HSE06_eV": 1.09, "stable_charges": [0, -1], "transition_levels": [{"charges": "0/-1", "rests_on": "a hydrogen-like model with r²SCAN's band mass", "above_valence_band_eV": 0.03, "below_conduction_band_eV": 1.06, "kind": "shallow acceptor"}], "formation_energy_with_fermi_level_at_valence_band_top_eV": {"0": 1.02, "-1": 1.06}, "formation_energy_with_fermi_level_in_mid_gap_eV": 0.51, "growth_for_these_energies": {"favours_the_defect": "most", "chemical_potentials_from_elements_at_0_K_eV": {"Al": 0.0, "Ge": 0.0}, "in_equilibrium_with": ["the phases into which the crystal would decompose, in its place", "elemental Al", "elemental Ge"]}}, "bader_charges": {"method": "Bader's partition of r²SCAN's density in our DFT code, on VASP's structures and spins, in units of e. They are usually much smaller than formal charges.", "by_the_cell's_charge": {"−1": {"guest": 2.0, "atom_that_it_replaces": -0.34, "nearest_neighbours": [{"element": "Si", "count": 4, "mean_charge": -0.19, "in_the_perfect_crystal": 0.34}]}}}, "second_code": {"method": "Our DFT code repeated the stable states in r²SCAN as single points on VASP's structures and spins, with its own PAW files and its own energies of the elements. It then searched each for a lower electronic state, with the spin free and the atoms held. The structures, the band edges, any change in a larger supercell and any hydrogen-like estimate are taken from the first calculation, so those aren't checked.", "formation_energy_from_the_elements_in_mid_gap": {"VASP_eV": 0.5, "dft_eV": 0.51, "difference_as_percent": 2.0}, "search_by_charge": {"−1": "It found no state more than 0.05 eV lower."}}}, "HSE06": {"method": {"name": "HSE06 supercell at one k-point, with the atoms relaxed from where r²SCAN left them after a search in PBEsol, and corrected for its size, with r²SCAN's changes of energy in a larger supercell of 128 atoms at four k-points", "program": "Our DFT code, after the semilocal runs in VASP 6.6.1, with our own scripts for the search, the relaxations and the size correction", "known_error": "As it's run here, 22 levels of single acceptors were 0.12 eV from measured ones on average, or 29% of their mean depth. It gave no value for 2 more, which may be the harder ones. The tests of the method as it's run here weren't blind: the calculation, and our rules for which values count, were refined after results on those cases had been seen, though nothing was fitted to them."}, "values": {"host_band_gap_eV": 1.09, "stable_charges": [0, -1], "transition_levels": [{"charges": "0/-1", "below_conduction_band_eV": 0.98, "doubt": "Its hole may be widely spread, which in so small a cell makes it too deep"}]}}, "DD-RSH-CAM": {"method": {"name": "DD-RSH-CAM supercell at one k-point, with the atoms relaxed from where r²SCAN left them after a search in PBEsol, and corrected for its size, with r²SCAN's changes of energy in a larger supercell of 128 atoms at four k-points", "program": "Our DFT code, after the semilocal runs in VASP 6.6.1, with our own scripts for the search, the relaxations and the size correction", "known_error": "As it's run here, 20 levels of single acceptors were 0.53 eV from measured ones on average, or 122% of their mean depth, and mostly too deep. We count that as a miss. It gave no value for 4 more, which may be the harder ones. The tests of the method as it's run here weren't blind: the calculation, and our rules for which values count, were refined after results on those cases had been seen, though nothing was fitted to them."}, "values": {"host_band_gap_eV": 1.01, "stable_charges": [0, -1], "transition_levels": [{"charges": "0/-1", "rests_on": "a hydrogen-like model with r²SCAN's band mass", "above_valence_band_eV": 0.03, "below_conduction_band_eV": 0.98, "kind": "shallow acceptor"}]}}}, "formation_energy_from_the_elements_in_mid_gap": {"about": "The guest comes from its element at 0 K, and any atom that it replaces returns to its own, so no compound limits their chemical potentials. The Fermi level is in the middle of HSE06's gap, and each method has its own lowest charge there. The elements have r²SCAN's structures and magnetic orders in each method, but for weak moments and moves worth under 0.05 eV, and any change that r²SCAN found in a larger supercell is added in each. Unless it's noted otherwise, the r²SCAN and rev-vdW-DF2 values are VASP's, shifted by our DFT code's difference from it on single points in r²SCAN. The HSE06 value comes from the same code and supercells as its levels, with no dispersion forces. The rev-vdW-DF2 value comes from single points in VASP on r²SCAN's structures and spins, at each charge within 0.5 eV of the lowest in r²SCAN. HSE06's and rev-vdW-DF2's formation energies haven't been checked against measurements.", "r²SCAN": {"program": "VASP, shifted towards our DFT code", "charge": -1, "energy_eV": 0.51}, "HSE06": {"program": "our DFT code", "charge": -1, "energy_eV": 0.49, "by_charge_with_fermi_level_at_valence_band_top_eV": {"−1": 1.04}}, "rev-vdW-DF2": {"program": "VASP, shifted towards our DFT code", "charge": -1, "energy_eV": 0.4}}, "explaining_quantities": {"about": "These are for the first supercell, and the charges that came out stable, except those whose energy is only an estimate. Each functional relaxes from the last one's structure, and stops once it's predicted to gain under 8 meV more (16 in r²SCAN, after its first step), so distances may be a few hundredths of an Å off its own minimum, or still the last one's. One k-point can split bonds that should be equal, by as much as 6% for a soft centre in a narrow gap, and so a splitting of that size doesn't show a real distortion. A guest's move off its site may be false too. Orbitals are Kohn–Sham ones at the supercell's one k-point, which misses the band edges, and count from that functional's own valence-band top with no correction for the cell's charge, so they aren't transition levels. The nearest atoms needn't all be bonded.", "host_band_edges_on_r²SCAN's_structure_with_the_mean_potentials_aligned": {"r²SCAN": {"valence_band_top_eV": 0.0, "conduction_band_bottom_eV": 0.78}, "HSE06": {"valence_band_top_eV": -0.21, "conduction_band_bottom_eV": 0.89}}, "host_static_permittivity_in_r²SCAN_principal_values": [13.0, 13.0, 13.0], "r²SCAN": {"moments_and_shares": "within VASP's atomic spheres", "nearest_atoms_of_the_replaced_atom_Å": {"Si": [2.4, 2.4, 2.41, 2.4]}, "by_charge": {"-1": {"no_atom_moved_in_this_functional": true, "nearest_atoms_Å": {"Si": [2.4, 2.4, 2.4, 2.4]}, "guest_off_its_site_Å": 0.03, "largest_move_of_a_host_atom_Å": 0.03, "the_cell's_moment_μB": 0, "highest_filled_orbital": {"eV": -0.06, "percent_on_the_guest": 2}, "lowest_empty_orbital": {"eV": 1.23, "percent_on_the_guest": 0}}}}, "HSE06": {"moments_and_shares": "Hirshfeld's and Voronoi's, in our DFT code", "nearest_atoms_of_the_replaced_atom_Å": {"Si": [2.4, 2.4, 2.41, 2.4]}, "by_charge": {"0": {"nearest_atoms_Å": {"Si": [2.4, 2.41, 2.43, 2.43]}, "guest_off_its_site_Å": 0.01, "largest_move_of_a_host_atom_Å": 0.04, "the_cell's_moment_μB": 1, "moment_on_the_guest_μB": 0.05, "highest_filled_orbital": {"eV": -0.13, "percent_on_the_guest": 4}, "lowest_empty_orbital": {"eV": 0.2, "percent_on_the_guest": 5}}, "-1": {"no_atom_moved_in_this_functional": true, "nearest_atoms_Å": {"Si": [2.4, 2.4, 2.4, 2.4]}, "guest_off_its_site_Å": 0.03, "largest_move_of_a_host_atom_Å": 0.03, "the_cell's_moment_μB": 0, "highest_filled_orbital": {"eV": -0.14, "percent_on_the_guest": 4}, "lowest_empty_orbital": {"eV": 1.57, "percent_on_the_guest": 1}}}}, "DD-RSH-CAM": {"moments_and_shares": "Hirshfeld's and Voronoi's, in our DFT code", "nearest_atoms_of_the_replaced_atom_Å": {"Si": [2.4, 2.4, 2.41, 2.4]}, "by_charge": {"-1": {"no_atom_moved_in_this_functional": true, "nearest_atoms_Å": {"Si": [2.4, 2.4, 2.4, 2.4]}, "guest_off_its_site_Å": 0.03, "largest_move_of_a_host_atom_Å": 0.03, "the_cell's_moment_μB": 0, "highest_filled_orbital": {"eV": -0.11, "percent_on_the_guest": 4}, "lowest_empty_orbital": {"eV": 1.47, "percent_on_the_guest": 1}}}}}, "structure": {"host": {"relaxed_in": "r²SCAN", "relaxed_by": "our DFT code", "cell": {"a": 5.547}, "sites": [["Ge", "4a", 0, 0, 0], ["Si", "4c", 0.25, 0.25, 0.25]], "starting_structure": "a calculated one from the Materials Project"}, "defect_in_r²SCAN": {"supercell_vectors_Å": [[-8.32, 0.0, 8.32], [0.0, 8.32, 8.32], [-8.32, 8.32, 0.0]], "the_16_nearest_atoms_from_the_guest_by_charge_Å": {"-1": [["Si", 1.39, -1.35, -1.4], ["Si", -1.41, -1.35, 1.39], ["Si", 1.37, 1.42, 1.37], ["Si", -1.37, 1.41, -1.38], ["Ge", -0.03, -2.75, 2.77], ["Ge", 2.77, -2.75, -0.03], ["Ge", 0.02, -2.75, -2.78], ["Ge", 2.76, 0.05, 2.76], ["Ge", -2.78, -2.75, 0.02], ["Ge", -2.77, 0.05, -2.77], ["Ge", -2.78, 0.02, 2.77], ["Ge", 2.77, 0.02, -2.78], ["Ge", 0.01, 2.8, 2.77], ["Ge", 2.77, 2.8, 0.01], ["Ge", -0.02, 2.79, -2.77], ["Ge", -2.77, 2.8, -0.02]]}}}, "notes": {"on all the methods": ["Charges from +1 to −1 were calculated, in a supercell of 54 atoms whose images lie 11.8 Å apart. There, at one mean-value k-point, away from Γ, VASP relaxed twelve defect structures with PBEsol, and then, with r²SCAN, the best at each charge that the defect held. A relaxation stops, often at its first step in the second functional, once it is predicted to gain under 4 meV more in the first or 8 meV in the second (16 after its first step), and that gain is counted. One that runs out of steps may have up to 50 meV left. The size correction (after Kumagai and Oba) uses a static permittivity of 13.0. Of the structures in PBEsol, 4 began from random distortions, at a charge of −1. Where PBEsol left other forms near the best there, the lowest few were relaxed in r²SCAN too. That stage found no clearly lower state that is counted.", "Only the nearest neighbours are listed, so longer bonds may be left out.", "Every value leaves out spin–orbit coupling, which in r²SCAN narrows the host's gap by 0.06 eV (7%).", "The host was relaxed with its symmetry kept. On a coarser k-mesh that both codes took, VASP's gap with the supercell's PAW files differs from our DFT code's in HSE06 by +0.009 eV (+0.9%), and in DD-RSH-CAM by +0.058 eV (+5.8%). The conduction-band bottom is set by our DFT code's gap, so depths below it from VASP's cells would change by as much against VASP's own.", "DD-RSH-CAM's share of exact exchange comes from the electronic permittivity in r²SCAN, and wasn't made self-consistent. Fitted to the screening in the random-phase approximation on r²SCAN's bands, its inverse range is 1.22 Å⁻¹.", "The search can still miss a lower structure. In 91 settled defects of a random sample, twelve further random starting structures at each charge that they held lowered the least energy at some Fermi level by over 0.1 eV in 11, in r²SCAN's first supercell. The median of those falls was 0.4 eV (17% of the gap), and the largest 1.9 eV. Counting unstable charges too, 27 of 424 states fell by over 0.1 eV. This record's values include no such further random structures.", "To scale any error here, 0.1 eV is 9.1% of this crystal's gap in HSE06. The tests and other runs of ours that the methods' notes cite mostly used earlier builds of the programs."], "on r²SCAN": ["Aligned by the mean electrostatic potential, HSE06's valence-band top lies 0.21 eV below r²SCAN's, and its conduction-band bottom 0.11 eV above r²SCAN's, whose gap is 0.78 eV with the supercell's settings. Unless it is said below, a deep level stays put while those edges move, so its depth changes by that edge's shift.", "With r²SCAN, VASP also relaxed the states that are stable or nearly so in a larger supercell, of 128 atoms whose images lie 15.7 Å apart, and corrected them likewise. That changed their energies by −0.01 eV at −1. In that cell they and the perfect crystal were last relaxed with four k-points in place of one, which by itself changed their energies by up to 0.01 eV. The results include those changes, while the structures are the first cell's. Any other charge takes the change of the nearest one that was repeated. Counting from the valence-band top, the first cell alone gave (0/−1) shallow, about 0.032 eV from the valence-band top by a hydrogen-like model.", "The level (0/−1) is shallow: no deeper state of its hole was found by a search that began in PBEsol, and a hydrogen-like model with a calculated band mass of 0.4 free-electron masses binds it by roughly 0.032 eV.", "At a charge of −1, it has 4 Si at 2.40 Å, where Ge had 4 Si at 2.40 Å.", "These energies put the crystal 14 meV per atom above its competing phases of other formulas, which is within the functional's error, so it is taken as level with them, which narrows the chemical potentials' range or fixes them.", "With the Fermi level less than 0.04 eV below the conduction-band bottom its energy is below zero, so it would form until it had pushed the Fermi level back.", "The chemical potentials rest on energies at 0 K in r²SCAN, by our DFT code, of the elements, the host and any competing phases, each relaxed within its symmetry and searched for lower magnetic states in small cells. Those phases were picked from lists of known and predicted crystals by earlier calculations and learned potentials' estimates, so one may have been missed. Unmeasured cells that seem to be only the host with a little of the guest weren't counted."], "on HSE06": ["Our DFT code then relaxed the perfect cell and two of the defect's structures in HSE06, on the same lattice. The perfect cell's atoms hardly moved. The valence-band top is the perfect cell's highest level, moved by HSE06's step from its k-point to the true top, and the gap of 1.1 eV is HSE06's by our DFT code.", "A carrier is widely spread in the hybrid. In so small a cell such a hole's exchange with itself and the size correction tend to make its level too deep, and it may really be shallow.", "At each structure's end our DFT code searched for a lower electronic state, with the net spin free. The atoms were held in that search, so it can miss a state that is lower only once they have moved. For the states that count it found none more than 0.03 eV lower.", "With r²SCAN, VASP also relaxed the states that are stable or nearly so in a larger supercell, of 128 atoms whose images lie 15.7 Å apart, and corrected them likewise. That changed their energies by −0.01 eV at −1. In that cell they and the perfect crystal were last relaxed with four k-points in place of one, which by itself changed their energies by up to 0.01 eV. HSE06 wasn't run in that cell, and its energies at those charges are given the same changes. Any other charge takes the change of the nearest one that was repeated.", "As the Fermi level rises through the gap, the defect's charge goes from 0 to −1. (0/−1) lies 0.12 eV above the valence-band top and 0.98 eV below the conduction-band bottom. No positive state was found to be stable in the gap.", "Counting from the valence-band top, the study from r²SCAN's energies, in the same gap, has (0/−1) shallow, about 0.032 eV from the valence-band top by a hydrogen-like model.", "At a charge of −1, it has 4 Si at 2.40 Å, where Ge had 4 Si at 2.40 Å. At a charge of 0, with one unpaired electron and 31% of the atoms' spin on three Si, one Al and two Ge, it has 4 Si at 2.40 to 2.43 Å, where Ge had 4 Si at 2.40 Å.", "The defect's own relaxation in HSE06 gained 0.00 eV at 0 and 0.00 eV at −1. At a charge of 0 a carrier has a wide orbital, which in so small a cell gains up to 0.11 eV too much by exchange with itself, so it may be bound that much less."], "on DD-RSH-CAM": ["Our DFT code then relaxed the perfect cell and two of the defect's structures in DD-RSH-CAM, on the same lattice. The perfect cell's atoms hardly moved. The valence-band top is the perfect cell's highest level, moved by DD-RSH-CAM's step from its k-point to the true top, and the gap of 1.0 eV is DD-RSH-CAM's by our DFT code. DD-RSH-CAM's share of exact exchange falls from 100% at short range to 8% at long range, which is the inverse of the crystal's electronic permittivity, and is half way between at 0.4 Å.", "At each structure's end our DFT code searched for a lower electronic state, with the net spin free. The atoms were held in that search, so it can miss a state that is lower only once they have moved. For the states that count it found none more than 0.03 eV lower.", "With r²SCAN, VASP also relaxed the states that are stable or nearly so in a larger supercell, of 128 atoms whose images lie 15.7 Å apart, and corrected them likewise. That changed their energies by −0.01 eV at −1. In that cell they and the perfect crystal were last relaxed with four k-points in place of one, which by itself changed their energies by up to 0.01 eV. DD-RSH-CAM wasn't run in that cell, and its energies at those charges are given the same changes. Any other charge takes the change of the nearest one that was repeated.", "As the Fermi level rises through the gap, the defect's charge goes from 0 to −1. (0/−1) is shallow: no deeper state of its hole was found, and a hydrogen-like model with a calculated band mass of 0.4 free-electron masses binds it by roughly 0.032 eV. No positive state was found to be stable in the gap.", "Counting from the valence-band top, the study from r²SCAN's energies, in HSE06's gap of 1.1 eV, has (0/−1) shallow, about 0.032 eV from the valence-band top by a hydrogen-like model.", "At a charge of −1, it has 4 Si at 2.40 Å, where Ge had 4 Si at 2.40 Å.", "In DD-RSH-CAM some of the charge is in a band at a charge of 0, so that state is left out.", "The defect's own relaxation in DD-RSH-CAM gained 0.00 eV at −1.", "These further numbers aren't settled. A state at a charge of 0 isn't counted, since some of the charge is in a band. If it is counted, then by DD-RSH-CAM's own states, at 0 and −1, (0/−1) lies 0.17 eV above the valence-band top. The energy of so spread a hole depends on the cell. At its one k-point, the perfect crystal's highest filled level lies 0.23 eV below the valence-band top, and the hole gains up to 0.14 eV by exchange with itself.", "A shallow level's depth isn't the hybrid's own, since the model takes the mass and permittivity that the study in r²SCAN used."]}, "run_times": ["HSE06 single point, with a search for lower states, in our DFT code (54 atoms): 113 s on 8 vCPUs (AMD EPYC).", "HSE06 relaxation, with a search for lower states, in our DFT code, 3 runs (54 atoms): 66 to 325 s each on 8 vCPUs (AMD EPYC).", "HSE06 band edges of the host in our DFT code (2 atoms): 5 s on 16 vCPUs (AMD EPYC).", "DD-RSH-CAM single point, with a search for lower states, in our DFT code (54 atoms): 104 s on 8 vCPUs (AMD EPYC).", "DD-RSH-CAM relaxation, with a search for lower states, in our DFT code, 3 runs (54 atoms): 64 to 317 s each on 8 vCPUs (AMD EPYC).", "DD-RSH-CAM band edges of the host in our DFT code (2 atoms): 7 s on 16 vCPUs (AMD EPYC).", "HSE06 single point of a reference in our DFT code, 2 runs (1 to 2 atoms): 11 to 16 s each on 8 vCPUs (AMD EPYC).", "r²SCAN single point, with a search for lower states, in our DFT code, 2 runs (54 atoms): 35 to 45 s each on 8 vCPUs (AMD EPYC, Intel Xeon).", "r²SCAN single point of a reference in our DFT code, 2 runs (1 to 2 atoms): 4 to 7 s each on 8 vCPUs (AMD EPYC, Intel Xeon)."]}